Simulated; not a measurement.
{"formula": "Li3NbO4", "space_group": "P2/c", "property": "point defect", "of": {"defect": "Li vacancy", "site": ["Li", "2f", 0.5, 0.8713, 0.25]}, "method": {"name": "HSE06 supercell at one k-point, with the atoms held where r²SCAN left them after a search in PBEsol, and corrected for its size", "program": "VASP 6.6.1, with our DFT code for the band gap and the permittivities, and pydefect 0.10.1 for the correction", "known_error": "This sort of defect wasn't checked systematically, but donors' levels deeper than 0.1 eV were 0.3 eV from measured ones on average, and anion vacancies' 0.5 eV; it binds localised holes less deeply than our study in r²SCAN, by up to 2 eV in the widest gaps."}, "notes": ["In such a compound of Nb, HSE06's gap may be too wide as well as too narrow, and the levels' depths err with it.", "The remaining notes are on the crystal's structure and ground state.", "In a wide-gap oxide of Ti, V, Nb, Ta, Mo or W, the gap in r²SCAN is typically 0 to 15% below the measured edge of absorption, by our tests."], "caution": "Some of these results are doubtful; see the notes after them.", "structure": {"cell": {"a": 5.11, "b": 6.009, "c": 5.109, "beta": 108.78}, "sites": [["Li", "2e", 0, 0.0884, 0.25], ["Li", "2e", 0, 0.6283, 0.25], ["Li", "2f", 0.5, 0.8713, 0.25], ["Nb", "2f", 0.5, 0.3416, 0.25], ["O", "4g", 0.257, 0.136, 0.0172], ["O", "4g", 0.2749, 0.3901, 0.4976]], "relaxed_in": "r²SCAN", "starting_structure": "a calculated one from the Open Quantum Materials Database"}, "values": {"host_band_gap_eV": 5.48, "stable_charges": [1, -1], "further_charges_may_be_stable": true, "transition_levels": [{"charges": "+1/-1", "above_valence_band_eV": 0.94, "below_conduction_band_eV": 4.53}]}, "ground_state": {"method": "r²SCAN", "program": "our DFT code", "energy_above_hull_meV_per_atom": 6, "magnetic_order": "none"}, "notes_on_the_results": {"notes": ["Charges from +3 to −1 were calculated, in a supercell of 96 atoms whose images lie 9.8 Å apart. There, at one mean-value k-point, away from Γ, VASP relaxed 14 defect structures with PBEsol, and then, with r²SCAN, the best at each charge that the defect held. A relaxation stops, often at its first step in the second functional, once it is predicted to gain under 4 meV more in the first or 8 meV in the second, and that gain is counted. One that runs out of steps may have up to 50 meV left. The size correction (after Kumagai and Oba) uses a static permittivity of 15 to 29 by axis. Of three sites it is on the one that is lowest at a charge of −1, by 0.22 and 0.27 eV in PBEsol. Its other charges were started only there, and on another site its levels may differ.", "VASP then ran HSE06 on three of the defect's structures and on the perfect cell, with the atoms held. Those are the states that were stable in r²SCAN or might become so, and the hybrid hasn't tested any other charge. The valence-band top is the perfect cell's highest level, moved by r²SCAN's step from its k-point to the true top, and the gap of 5.5 eV is HSE06's by our DFT code.", "As the Fermi level rises through the gap, the defect's charge goes from +1 to −1. (+1/−1) lies 0.94 eV above the valence-band top and 4.53 eV below the conduction-band bottom. It takes more than one electron at once (negative U), and there the charge 0 lies 0.22 eV higher.", "Counting from the valence-band top, the study from r²SCAN's energies, in the same gap, has (+1/0) unsettled at 0.66 eV; (0/−1) at 1.07 eV. That study's energy at a charge of 0 isn't plain r²SCAN's, whose self-interaction tends to spread a carrier. The trapped hole's energy is taken from its orbital, as calculated in the same structure without that carrier.", "At a charge of −1, its 6 nearest O (at first 2.12 Å away) move about 0.1 Å outwards. At a charge of +1, its 6 nearest O (at first 2.12 Å away) move by up to 0.2 Å outwards and 0.6 Å inwards, and two O have formed a bond of 1.52 Å.", "At a charge of +1, HSE06 leaves a force of 0.8 eV/Å, net of any in the perfect cell, on an atom, so that state might gain up to some tenths of an eV by relaxing. With self-interaction taken out, the study in r²SCAN traps a hole 1.07 eV from the valence-band top, at a charge of 0. Methods can differ by half an eV or more on such a carrier, even on one structure.", "The study in r²SCAN has these doubts, which the hybrid hasn't tested. With the Fermi level at the valence-band top, Nb on Li's site and a distant vacancy of Nb together cost 6.5 eV less, so there this vacancy may turn into such a pair.", "The remaining notes are on the crystal's structure and ground state.", "The crystal lies 6 meV per atom above another structure of this formula, a measured one (COD 2009724) in space group I-43m."]}, "run_times": {"this_property": ["Our DFT code, r²SCAN single point (16 atoms, 60 k-points): 5 s on 4 vCPUs (Intel Xeon).", "Our DFT code, HSE06 single point with band energies (16 atoms, 45 k-points, bands at 6 k-points): 29 s on 16 vCPUs (AMD EPYC).", "Our DFT code, r²SCAN single point with band energies (16 atoms, 144 k-points, bands at 4 k-points): 9 s on 4 vCPUs (Intel Xeon).", "Our DFT code, r²SCAN DFPT Γ-point phonons, permittivity and Born charges with their ground state (16 atoms, 60 k-points, further k-points of its own for the field's response): 24 s on 16 vCPUs (AMD EPYC).", "pydefect, finite-size charge corrections, 21 runs: 1 to 4 s each on 4 vCPUs, summing to 47 s.", "Its runs, timed or not, include those on the perfect crystal, and the semilocal search for the defect's structures."]}}